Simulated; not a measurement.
{"formula": "Ag3CrO4Cl", "space_group": "P4/nmm", "property": "large polarons", "method": {"name": "r²SCAN, by Fröhlich's model and Feynman's solution of it, from the band masses, the Born charges and the vibrations at Γ", "program": "dft", "known_error": "In our tests on six simple semiconductors and halides, the electrons' coupling lay within 20% of the value that follows from measurements in five (listed by Devreese, arXiv:cond-mat/0004497) and was half of it in CuCl (whose measured phonon we took from memory), and holes, edges of d or f bands and compounds of Pb, Bi or Po weren't tested."}, "notes": ["Masses are in electron masses, at the polar phonons' energy from each band edge, and α is the Fröhlich coupling. The model leaves out short-range forces, which can trap a carrier whatever its α.", "The remaining notes are on the crystal's structure and ground state.", "The gap in r²SCAN is typically 20 to 30% too narrow, by our tests."], "caution": "Some of these results are doubtful; see the notes after them.", "values": {"electron_frohlich_coupling": null, "electron_polaron_binding_meV": null, "electron_polaron_mass_m_e": null, "hole_frohlich_coupling": null, "hole_polaron_binding_meV": null, "hole_polaron_mass_m_e": null, "mean_longitudinal_polar_phonon_meV": null}, "structure": {"origin_choice": 2, "cell": {"a": 7.356, "c": 5.266}, "sites": [["Ag", "2c", 0.25, 0.25, 0.383], ["Ag", "4d", 0, 0, 0], ["Cr", "2b", 0.75, 0.25, 0.5], ["Cl", "2c", 0.25, 0.25, 0.8615], ["O", "8i", 0.25, 0.5691, 0.3123]], "relaxed_in": "r²SCAN", "starting_structure": "a measured one from the Crystallography Open Database"}, "ground_state": {"method": "r²SCAN", "program": "dft", "energy_above_hull_meV_per_atom": 4, "magnetic_order": "none"}, "notes_on_the_results": {"notes": ["A vibration at Γ is imaginary, at 51i cm⁻¹, so the crystal would distort. That vibration's kinetic energy is 100% O.", "ε∞ is 5.55. What follows is for the undistorted crystal, and leaves out any vibration that stays imaginary with the long wave's own field. By the others, 1/ε∞ − 1/ε₀, as a mean over directions, is 0.0916. The longitudinal polar modes that screen most lie between 17 and 112 meV. One mean stands for them only roughly. Of all this, only ε∞ counts as a value.", "Electrons, at Γ: the conductivity mass is 2.1, and α uses ⟨√m⟩² = 2.1. Summed over the polar modes, α is 3.34, and with a mean phonon of 26 meV the length √(ħ/2mω) is 8.2 Å. The polaron is bound by 91.4 meV, and its mass is 4.4. None of these numbers for the electrons counts as a value, since the crystal would distort.", "Holes, at Z: the conductivity mass is 1.4, and α uses ⟨√m⟩² = 2.6. Summed over the polar modes, α is 3.65, and with a mean phonon of 26 meV the length √(ħ/2mω) is 7.6 Å. The polaron is bound by 99.3 meV, and its mass is 9.3. With the band's anisotropy, the coupling is taken to add to the polaron's mass as α = 6.01 would in a round band. By direction and band, the masses run from about 0.50 to 14 or more, so one mass stands for them only roughly. The polaron's mass is unsure, since at so strong a coupling it rises steeply with any error in α, and the carrier may trap itself. None of these numbers for the holes counts as a value, since the crystal would distort.", "With so narrow a calculated gap, ε∞ and a light band's mass can be far off, and the polarons' values with them."]}, "run_times": {"this_property": ["r²SCAN DFPT Γ-point phonons, permittivity and Born charges with their ground state (18 atoms, 48 k-points, further k-points of its own for the field's response): 59 s on 16 vCPUs (Intel Xeon).", "r²SCAN single point with band energies, 2 runs (18 atoms, 45 k-points, bands at 49 k-points): 5 to 9 s each on 16 vCPUs.", "Together these used 19 vCPU-minutes."]}}